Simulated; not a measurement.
{"formula": "CaCu2S2", "space_group": "P-3m1", "property": "point defect", "of": {"defect": "interstitial Ca"}, "method": {"name": "r²SCAN supercell at one k-point, searched from several starting structures in PBEsol, corrected for its size, and set against HSE06's band edges", "program": "VASP 6.6.1, with our DFT code for the band edges and the permittivity, and pydefect 0.10.1 for the correction", "known_error": "This sort of defect wasn't checked systematically, but donors' levels deeper than 0.1 eV were 0.4 eV from measured ones on average, and anion vacancies' 0.6 eV; formation energies were 0.5 eV off for Schottky and Frenkel pairs, nearly all in halides, and a like calculation of neutral oxygen vacancies was 0.8 eV off."}, "notes": ["Charges from +2 to −2 were calculated, in a supercell of 60 atoms whose images lie 10.1 Å apart. There, at one mean-value k-point, away from Γ, VASP relaxed twelve defect structures with PBEsol, and then, with r²SCAN, the best at each charge that the defect held. A relaxation stops, often at its first step in the second functional, once it is predicted to gain under 4 meV more in the first or 8 meV in the second, and that gain is counted. One that runs out of steps may have up to 50 meV left. The size correction (after Kumagai and Oba) uses a static permittivity of 12.3 to 13.0 by axis.", "Only its likeliest places were calculated, so a lower one may have been missed. Only the nearest neighbours are listed, so longer bonds may be left out.", "The remaining notes are on the crystal's structure and ground state.", "r²SCAN puts Cu's and Ag's filled d levels too high, so such a compound's gap is typically 0.6 to 1.1 eV too narrow, and can close."], "caution": "Some of these results are doubtful; see the notes after them.", "values": {"stable_charges": null, "transition_levels": null, "formation_energy_with_fermi_level_at_valence_band_top_eV": null, "formation_energy_with_fermi_level_in_mid_gap_eV": null}, "structure": {"cell": {"a": 3.894, "c": 6.506}, "sites": [["Ca", "1a", 0, 0, 0], ["Cu", "2d", "1/3", "2/3", 0.3744], ["S", "2d", "1/3", "2/3", 0.7412]], "relaxed_in": "r²SCAN", "starting_structure": "a measured one from the Crystallography Open Database"}, "ground_state": {"method": "r²SCAN", "program": "our DFT code", "energy_above_hull_meV_per_atom": 17, "magnetic_order": "none"}, "notes_on_the_results": {"notes": ["The band edges are HSE06's, by our DFT code, 2.4 eV apart. Aligned by the mean electrostatic potential, HSE06's valence-band top lies 0.69 eV below r²SCAN's, and its conduction-band bottom 0.10 eV above r²SCAN's, whose gap is 1.63 eV with the supercell's settings. Unless it is said below, a deep level stays put while those edges move, so its depth changes by that edge's shift.", "The defect's levels aren't settled, since at a charge of 0 a run didn't finish or didn't settle.", "The study goes on without counting those runs of the defect, so none of the numbers below is settled. As the Fermi level rises through the gap, the defect's charge goes from +2 to 0, then −1, then −2. (+2/0) isn't settled: at a charge of +1, the search for a trapped electron found only one that has at most a quarter of its orbital on any one atom, and whose depth this method can't give. Such a carrier can still be a small polaron that one atom shares with its neighbours. By r²SCAN or r²SCAN+rVV10, with the self-interaction taken out, most that we examined had over two thirds of their orbital on seven atoms. Whatever that state's energy, the charges +2 and 0 cross 1.99 eV above the valence-band top and 0.43 eV below the conduction-band bottom. The charge of 0 may not be stable at all, since the state at a charge of +1 may lie lower. (0/−1) lies 2.17 eV above the valence-band top and 0.25 eV below the conduction-band bottom. (−1/−2) lies 2.34 eV above the valence-band top and 0.08 eV below the conduction-band bottom.", "At a charge of +2, it has 6 S at 2.72 to 2.84 Å and 6 Cu at 2.85 to 3.02 Å, and 4 Cu atoms have moved 1.1 to 1.3 Å off their sites. At a charge of 0, it has 6 S at 2.71 to 2.95 Å and 6 Cu at 2.83 to 3.04 Å, and 2 Cu atoms have moved 1.5 Å off their sites. At a charge of −1, with one unpaired electron and 54% of the atoms' spin on six Cu and one S, it has 6 S at 2.67 to 3.06 Å and 6 Cu at 2.79 to 2.96 Å, and 2 Cu atoms have moved 1.5 Å off their sites. At a charge of −2, it has 6 S at 2.67 to 3.11 Å and 6 Cu at 2.74 to 2.99 Å, and 2 Cu atoms have moved 1.5 Å off their sites.", "Formation energy, not settled: 4.15 eV with the Fermi level in mid-gap (1.73 eV at the valence-band top and 5.38 eV at the conduction-band bottom), under the conditions of growth that favour the defect most, with a chemical potential, counted from the element at 0 K, of −4.25 eV for Ca, in equilibrium with elemental Cu, solid CaS from the Materials Project and solid Cu₃S₂ (structure by analogy). These energies put the crystal 17 meV per atom above its competing phases of other formulas, which is within the functional's error, so it is taken as level with them, which narrows the chemical potentials' range or fixes them.", "At a charge of −1 the defect can capture a hole from the valence-band top, which frees 2.17 eV. Its luminescence isn't settled, since its levels aren't, so these numbers are only for information. The atoms then move, by 11.0 amu^½ Å in mass-weighted distance, and give 0.25 eV to phonons, so the emission peaks at 1.91 eV. Of that relaxation, 0.08 eV is the correction for the cell's size, mostly for the ions' polarisation beyond it. The motion and its forces are only those within the cell. By the forces that set off that motion, the phonons' mean energy is 26 meV, and so the Huang–Rhys factor is 9.7. That makes the band 0.19 eV wide at half its height in the cold, and 0.28 eV at 300 K. The two states' parabolas cross 3.6 eV up, which is the classical barrier to capture without light. Any error in HSE06's gap passes into these energies.", "At a charge of 0 at least one starting structure didn't settle, or rearranged the whole cell, and is left out. That near the conduction-band bottom, and at so high a charge, (−1/−2) may not lie in the gap at all, given the error of the correction for the cell's size. At a charge of −1 or −2 the defect has more electrons than its kind usually holds. The extra electrons may be trapped on the host's atoms beside it, and no run shows whether they would be lower if trapped far away.", "These further numbers aren't settled. A state at a charge of +1 isn't counted, since a carrier might trap itself more deeply. If it is counted, then by r²SCAN's own states, at +2, +1, 0, −1 and −2, the metastable (+2/+1) lies 0.14 eV below the conduction-band bottom. At a charge of +1 the search for a trapped electron found one that is bound by 0.38 eV, but only 18% of it lies on its leading atom. The distortion that traps the electron costs 0.50 eV, so that its light would peak at 1.54 eV.", "The remaining notes are on the crystal's structure and ground state.", "Only estimates put some other structures of this formula higher, so one may still be lower. They rest partly on a stored DFT result in our DFT code's r²SCAN+rVV10, shifted by a fit to the scale of our DFT code's r²SCAN, and partly on a structure that a learned potential relaxed, and DFT didn't."]}, "run_times": {"this_property": ["Our DFT code, r²SCAN single point (5 atoms, 144 k-points): 5 s on 4 vCPUs (AMD EPYC).", "Our DFT code, HSE06 single point with band energies (5 atoms, 144 k-points, bands at 2 k-points): 21 s on 16 vCPUs (AMD EPYC).", "Our DFT code, r²SCAN single point with band energies (5 atoms, 243 k-points, bands at 4 k-points): 5 s on 4 vCPUs (AMD EPYC).", "Our DFT code, r²SCAN DFPT Γ-point phonons, permittivity and Born charges with their ground state (5 atoms, 196 k-points, further k-points of its own for the field's response): 46 s on 4 vCPUs (AMD EPYC).", "pydefect, finite-size charge corrections, 18 runs: 2 to 3 s each on 4 vCPUs, summing to 41 s.", "Its runs, timed or not, include those on the perfect crystal, and any on an element, but not those behind its hull of competing phases."]}}